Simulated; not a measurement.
{"formula": "YCuSeS", "space_group": "P3m1", "property": "refractive index and optical absorption", "method": {"name": "r²SCAN by independent particles, moved to HSE06's gap, without excitons, local fields, phonons or spin–orbit coupling", "program": "dft", "known_error": "In our tests on 54 crystals with direct gaps over 1.2 eV, it missed the refractive index measured below the gap by 3% on average, while Abbe numbers were about a quarter too high, and absorption near the edge was often only half the measured."}, "notes": ["The onsets share the error of HSE06's gap. In our tests on 80 compounds of Cu or Ag, HSE06 missed the measured gap by 0.35 eV on average, and was usually too narrow.", "The remaining notes are on the crystal's structure and ground state.", "r²SCAN puts Cu's and Ag's filled d levels too high, so such a compound's gap is typically 0.6 to 1.1 eV too narrow, and can close."], "caution": "Some of these results are doubtful; see the notes after them.", "values": {"refractive_index_at_long_wavelengths": 2.71, "electronic_permittivity": 7.35, "refractive_index_at_589_nm": 3.01, "refractive_index_at_589_nm_by_polarisation": {"across c": 3.02, "along c": 2.99}, "birefringence_at_long_wavelengths": 0.026, "birefringence_at_589_nm": 0.03, "abbe_number": null, "onset_of_direct_absorption_at_1_per_μm_eV": 2.79, "onset_above_band_gap_eV": 0.59, "onset_of_direct_absorption_at_10_per_μm_eV": 2.99, "direct_absorption_at_589_nm_per_μm": 0, "efficiency_of_an_ideal_solar_cell_0.5_μm_thick_by_direct_absorption_percent": 5.4}, "structure": {"cell": {"a": 4.033, "c": 6.194}, "sites": [["Y", "1a", 0, 0, 0], ["Cu", "1b", "1/3", "2/3", 0.413], ["Se", "1c", "2/3", "1/3", 0.2867], ["S", "1b", "1/3", "2/3", 0.7812]], "relaxed_in": "r²SCAN", "starting_structure": "a calculated one, made by putting other elements into a structure from the Materials Project or the Crystallography Open Database and relaxing it with the learned potential PET-OMat"}, "ground_state": {"method": "r²SCAN", "program": "dft", "energy_above_hull_meV_per_atom": 3, "magnetic_order": "none"}, "notes_on_the_results": {"notes": ["Every transition is moved up by 0.75 eV, which makes the least direct gap 2.78 eV, as in HSE06. The band gap in HSE06 is 2.20 eV, and without phonons nothing is absorbed between the two.", "The transition across r²SCAN's least direct gap, at Γ, is allowed: its Kane energy 2|p|²/m is 4.51 eV, as a mean over polarisations (6.8 across c and 0.00 along c). That is summed over the 2 transitions within about 0.03 eV of the lowest.", "Some polarisation reaches 1 per μm at 2.78 eV, and at 2.95 eV all of them do, a spread of 0.16 eV. By axis, it is first reached at 2.78 eV across c and 2.95 eV along c.", "Up to 10 eV, the mean ε₂, smoothed, has peaks of 13 at 3.4 eV, 9.1 at 5.3 eV and 7.0 at 7.6 eV.", "The mean index rises by 0.3388 from 656 to 486 nm, for an Abbe number of 5.9, which doesn't count, since with phonons the crystal would absorb some of that light across its indirect gap.", "Sunlight (AM1.5G) offers 10.5 mA/cm² above the band gap of 2.20 eV, of which a film 500 nm thick on a mirror, with no reflection at its front, absorbs 3.1 by direct transitions. With only the radiative loss of a perfect absorber with that gap, a film's efficiency would be 5.4%. With so indirect a gap a real film also absorbs with a phonon's help, as silicon does, and could be far more efficient."]}, "run_times": {"this_property": ["HSE06 single point with band energies (4 atoms, 240 k-points, bands at 3 k-points): 24 s on 16 vCPUs (AMD EPYC).", "r²SCAN single point with independent-particle optics, 2 runs (4 atoms, 240 k-points): 11 s (1 k-point for the optics, 13 empty bands) and 3.1 min (23 empty bands) on 4 vCPUs (AMD EPYC).", "Together these used 20 vCPU-minutes."]}}